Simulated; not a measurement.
{"formula": "Ti2GaAl2", "space_group": "P4/m", "property": "electric field gradients and quadrupole couplings", "method": {"name": "r²SCAN", "program": "dft", "known_error": "In our tests on 74 crystals, 83 quadrupole couplings of various elements lay typically 10% from the measured ones, and within 25% four times in five, though small ones can be far off."}, "notes": ["The gradients are for atoms at rest. Vzz is the tensor's principal value of largest size. A coupling is the size of eQVzz/h, for the isotope's tabulated quadrupole moment Q (Stone, IAEA, INDC(NDS)-0833, 2021). A site's number counts its element's sites in the structure's order."], "caution": "Some of these results are doubtful; see the notes after them.", "structure": {"cell": {"a": 6.273, "c": 3.997}, "sites": [["Ti", "4j", 0.1966, 0.3763, 0], ["Ga", "1a", 0, 0, 0], ["Ga", "1d", 0.5, 0.5, 0.5], ["Al", "4k", 0.1019, 0.6879, 0.5]], "relaxed_in": "r²SCAN", "starting_structure": "a calculated one from the Open Quantum Materials Database"}, "values": {"sites": {"Ti": {"Vzz_1e21_V_per_m2": -3.35, "asymmetry": 0.59, "isotope": "49Ti", "quadrupole_coupling_size_MHz": 20.0, "highest_NQR_line_MHz": 4.13}, "Ga1": {"Vzz_1e21_V_per_m2": 8.38, "asymmetry": 0.0, "isotope": "69Ga", "quadrupole_coupling_size_MHz": 34.7, "highest_NQR_line_MHz": 17.3}, "Ga2": {"Vzz_1e21_V_per_m2": -6.45, "asymmetry": 0.0, "isotope": "69Ga", "quadrupole_coupling_size_MHz": 26.7, "highest_NQR_line_MHz": 13.3}, "Al": {"Vzz_1e21_V_per_m2": 2.22, "asymmetry": 0.64, "Vzz_axis": "at right angles to c", "isotope": "27Al", "quadrupole_coupling_size_MHz": 7.88, "highest_NQR_line_MHz": 2.21}}}, "ground_state": {"method": "r²SCAN", "program": "dft", "energy_above_hull_meV_per_atom": 15, "magnetic_order": "none"}, "notes_on_the_results": {"notes": ["By Löwdin's projections, Al's p orbital along the axis of Vzz holds 0.68 electrons, and the two across it 0.84 each on average. These counts move charge from anions to cations, so they compare only between sites with like neighbours, and to about 0.03 electron. In our tests an imbalance of under 0.2 electron followed the gradient poorly.", "At Ti, Ga1 and Ga2, a coarser mesh of k-points may change the gradient by up to a quarter, or by 0.04 × 10²¹ V/m² where it is small."]}, "run_times": {"this_property": ["r²SCAN single point with electric field gradients, 2 runs (10 atoms): 8 s (1,078 k-points) and 18 s (2,548 k-points) on 16 vCPUs (AMD EPYC).", "r²SCAN single point (10 atoms, 576 k-points): 22 s on 4 vCPUs (AMD EPYC).", "Together these used 8.4 vCPU-minutes."]}}